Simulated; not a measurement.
{"formula": "RbLiMgSe2", "space_group": "C2/m", "property": "refractive index and optical absorption", "method": {"name": "r²SCAN+rVV10 by independent particles, moved to HSE06's gap, without excitons, local fields, phonons or spin–orbit coupling", "program": "dft", "known_error": "In our tests on 54 crystals with direct gaps over 1.2 eV, it missed the refractive index measured below the gap by 3% on average, while Abbe numbers were about a quarter too high, and absorption near the edge was often only half the measured."}, "notes": ["The onsets share the error of HSE06's gap. In our tests on 150 semiconductors to which it gave 1 to 4 eV, HSE06 missed the measured gap by 0.3 eV on average, and was up to about 1 eV too narrow in ionic ones.", "The remaining notes are on the crystal's structure and ground state.", "The gap in r²SCAN+rVV10 is typically 20 to 30% too narrow, by our tests."], "caution": "Some of these results are doubtful; see the notes after them.", "values": {"refractive_index_at_long_wavelengths": 2.01, "electronic_permittivity": 4.03, "refractive_index_at_589_nm": 2.09, "birefringence_at_long_wavelengths": 0.007, "birefringence_at_589_nm": 0.008, "abbe_number": 18, "onset_of_direct_absorption_at_1_per_μm_eV": 3.62, "onset_above_band_gap_eV": 0.06, "onset_of_direct_absorption_at_10_per_μm_eV": 4.63, "direct_absorption_at_589_nm_per_μm": 0, "efficiency_of_an_ideal_solar_cell_0.5_μm_thick_by_direct_absorption_percent": 0.8}, "structure": {"cell": {"a": 13.781, "b": 4.266, "c": 10.529, "beta": 121.96}, "sites": [["Rb", "4i", 0.1651, 0, 0.1328], ["Li", "4i", 0.3465, 0, 0.564], ["Mg", "4i", 0.0347, 0, 0.6773], ["Se", "4i", 0.1651, 0, 0.5728], ["Se", "4i", 0.4574, 0, 0.1798]], "relaxed_in": "r²SCAN+rVV10", "starting_structure": "a calculated one from the Alexandria database"}, "ground_state": {"method": "r²SCAN+rVV10", "program": "dft", "energy_above_hull_meV_per_atom": 13, "magnetic_order": "none"}, "notes_on_the_results": {"notes": ["Every transition is moved up by 0.38 eV, which makes the least direct gap 3.55 eV, as in HSE06. That is also its band gap.", "The transition across r²SCAN+rVV10's least direct gap, at Γ, is allowed: its Kane energy 2|p|²/m is 2.00 eV, as a mean over polarisations. Another strong transition lies only 0.03 eV higher, and isn't counted.", "Some polarisation reaches 1 per μm at 3.58 eV, and at 3.71 eV all of them do, a spread of 0.14 eV. The first polarisation lies along b and the last nearly perpendicular to the ab plane, 90° apart.", "Up to 11 eV, the mean ε₂, smoothed by 0.1 eV, has peaks of 7.2 at 5.9 eV and 6.9 at 7.9 eV.", "Spin–orbit coupling, which is left out, narrows the band gap by 0.09 eV, and may move the onsets by as much.", "The remaining notes are on the crystal's structure and ground state.", "The crystal lies 13 meV per atom above another structure of this formula, one from OQMD in space group I-4m2."]}, "run_times": {"this_property": ["HSE06 single point with band energies (10 atoms, 24 k-points, bands at 1 k-point): 14 s on 16 vCPUs (Intel Xeon).", "r²SCAN+rVV10 single point with independent-particle optics (10 atoms, 81 k-points, 102 bands, k·p interpolation between the k-points): 71 s on 4 vCPUs (Intel Xeon).", "r²SCAN+rVV10 single point with independent-particle optics (10 atoms, 81 k-points, 1 k-point for the optics, 21 empty bands): 37 s on 4 vCPUs (Intel Xeon).", "Together these used 11 vCPU-minutes."]}}